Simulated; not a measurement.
{"formula": "Os", "space_group": "P6_3/mmc", "property": "sound speeds, the Debye temperature, and rough estimates of the thermal conductivity", "method": {"name": "Christoffel's equation for sound, starting from the crystal as relaxed in vdW-DF2", "program": "VASP 6.6.1", "run_in": "vdW-DF2", "by_quantity": ["Debye temperature, longitudinal speed of sound, transverse speed of sound: vdW-DF2, from the elastic constants"], "in_general": "The elastic constants, from strained cells in the ground state's own method, give the speeds and the Debye temperature. Cahill's model gives the conductivity of a glass, and Slack's formula a rough one for the crystal, with no scattering calculated and the anharmonicity guessed from Poisson's ratio. In our test on 51 measured crystals, with r²SCAN's elastic constants, Slack's was typically off by a factor of 2.6, either way. The ground state's own program gives the stresses. Our own scripts fit the elastic constants to them, and apply the published formulas."}, "structure": {"cell": {"a": 2.822, "c": 4.448}, "sites": [["Os", "2c", "1/3", "2/3", 0.25]], "relaxed_in": "vdW-DF2", "starting_structure": "a measured one from the Crystallography Open Database"}, "values": {"longitudinal_sound_speed_of_a_polycrystal_in_km/s": 5.41, "shear_sound_speed_of_a_polycrystal_in_km/s": 3.19, "Debye_mean_of_the_sound_speeds_in_km/s": 3.53, "highest_sound_speed_in_any_direction_in_km/s": 5.67, "lowest_sound_speed_in_any_direction_in_km/s": 3.14, "acoustic_impedance_of_a_polycrystal_in_MRayl": 111.3, "Debye_temperature_from_the_elastic_constants_in_K": 424, "least_lattice_thermal_conductivity_at_300_K_by_Cahill's_model_in_W/(m_K)": 0.94, "lattice_thermal_conductivity_at_300_K_by_Slack's_formula_in_W/(m_K)": null}, "notes_on_the_results": {"notes": ["Sound, from the elastic constants by VASP's vdW-DF2: in a polycrystal 5.41 km/s lengthwise and 3.19 in shear, from a bulk modulus of 322 GPa, a shear modulus of 210 GPa and a density of 20.59 g/cm³. Its acoustic impedance is 111.3 MRayl.", "The three waves' speeds in km/s are 5.35, 3.17 and 3.14 along a; 5.67, 3.14 and 3.14 along c. Over all directions they range from 3.14 to 5.67.", "Debye temperature: 424 K, from a mean speed of 3.53 km/s, which is over the single crystal's directions and weights the slowest waves most.", "Cahill's model gives 0.94 W/(m K) at 300 K for the conductivity that its lattice would have as a glass, which is roughly the least that it could have.", "In vdW-DF2 it is a metal, whose electrons carry and scatter heat, so Slack's estimate is left out."]}, "run_times": {"this_calculation": ["The learned potential PET-OMat, finite-difference Hessian to precondition DFT's relaxation, 4 runs (2 atoms): 1 to 9 s each on 4 vCPUs (AMD EPYC), summing to 20 s.", "VASP, vdW-DF2 relaxation in a fixed cell for the elastic constants, 4 runs (2 atoms, 15,138 k-points): from 47 s (1 step) to 10 min (3 steps) on 16 vCPUs, summing to 23 min.", "Together these used 6.1 vCPU-hours."]}}